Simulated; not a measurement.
{"formula": "CaS2O6", "space_group": "R3", "property": "effective masses", "method": {"name": "r²SCAN+rVV10 without spin–orbit coupling or phonons, as the bare bands' conductivity masses, averaged over each edge's carriers at 300 K", "program": "The DFT code and BoltzTraP2 26.3.1", "known_error": "We have no test on bands as narrow as its holes', whose masses depend strongly on the functional, and whose real carriers often hop as small polarons, while in our tests the electrons' masses of 12 semiconductors were 8% off HSE06's."}, "notes": ["A carrier's mass is the harmonic mean over directions.", "The distance to the next band is the least at one k-point, among the states within 0.1 eV of the edge.", "Coordinates of k are in the reciprocal axes of the conventional cell.", "The remaining notes are on the crystal's structure and ground state.", "The gap in r²SCAN+rVV10 is typically 20 to 30% too narrow, by our tests."], "structure": {"cell": {"a": 5.571, "c": 16.644}, "sites": [["Ca", "3a", 0, 0, 0], ["S", "3a", 0, 0, 0.2693], ["S", "3a", 0, 0, 0.398], ["O", "9b", 0.1252, 0.3829, 0.0853], ["O", "9b", 0.1269, 0.7446, 0.9153]], "relaxed_in": "r²SCAN+rVV10", "starting_structure": "a calculated one from the Alexandria database"}, "values": {"electron_mass_mₑ": 0.98, "electron_masses_by_direction_mₑ": {"in the ab plane": 0.7, "along c": 5.2}, "electron_density_of_states_mass_mₑ": 1.7, "effective_density_of_conduction_states_at_300_K_per_cm3": 5.5e+19, "conduction_bottom_at": "Γ", "distance_to_the_next_conduction_band_eV": 0.69, "hole_mass_mₑ": 3.0, "hole_masses_by_direction_mₑ": {"in the ab plane": 12, "along c": 1.2}, "hole_density_of_states_mass_mₑ": 12, "effective_density_of_valence_states_at_300_K_per_cm3": 1e+21, "valence_top_at": "zone-boundary point k = (0, 0, 1.5)", "distance_to_the_next_valence_band_eV": 0.33}, "ground_state": {"method": "r²SCAN+rVV10", "program": "dft", "energy_above_hull_meV_per_atom": 121, "magnetic_order": "none"}, "run_times": {"this_property": ["r²SCAN+rVV10 single point with band energies, 2 runs (9 atoms, 4×4×4 k-mesh): 6 s (bands at 2 k-points) and 17 s (bands at 74 k-points) on 4 vCPUs (AMD EPYC).", "r²SCAN+rVV10 single point with band energies, 4 runs (9 atoms, 4×4×4 k-mesh): from 7 s (bands at 267 k-points) to 10 s (bands at 320 k-points) on 16 vCPUs (AMD EPYC), summing to 34 s.", "BoltzTraP2, band interpolation and Boltzmann transport (9 atoms, 3 bands, 592 irreducible k-points): 10 s on 4 vCPUs (AMD EPYC).", "Together these used 11 vCPU-minutes."]}}